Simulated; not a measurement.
{"formula": "KFeBP2O8(OH)", "space_group": "P2_1/c", "property": "band gap and magnetic moments under pressure", "method": {"name": "r²SCAN+U (U = 2.5 eV on Fe), from cells of slightly less and more volume with the shape and atoms relaxed, at 0 K", "program": "dft", "known_error": "In our tests of r²SCAN on nine mostly stiff crystals without moments, the gap's dE/d ln V was on average 1.0 eV from the measured one and its dE/dP 7 meV per GPa, though a soft crystal's error per GPa can be many times that, and those tests say nothing of a magnet's slopes."}, "notes": ["The remaining notes are on the crystal's structure and ground state.", "In our tests on oxides, the gap in r²SCAN with a U missed measured ones by 0.5 eV on average, and was about as often too wide as too narrow.", "r²SCAN+U can choose the wrong magnetic order, or give one to a crystal that really has none."], "caution": "Some of these results are doubtful; see the notes after them.", "values": {"gap_slope_with_pressure_meV_per_GPa": null, "gap_slope_with_log_volume_eV": null, "least_direct_gap_slope_with_log_volume_eV": null, "log_moment_slope_with_log_volume": null, "hydrostatic_bulk_modulus_GPa": null}, "structure": {"cell": {"a": 9.44, "b": 8.121, "c": 9.654, "beta": 101.47}, "sites": [["K", "4e", 0.1936, 0.083, 0.0804], ["Fe", "4e", 0.2097, 0.6566, 0.9346], ["H", "4e", 0.3962, 0.0899, 0.4995], ["B", "4e", 0.33, 0.0734, 0.6904], ["P", "4e", 0.0771, 0.5536, 0.2116], ["P", "4e", 0.4223, 0.7477, 0.7199], ["O", "4e", 0.0749, 0.5149, 0.8056], ["O", "4e", 0.0972, 0.6645, 0.0894], ["O", "4e", 0.1116, 0.6409, 0.3556], ["O", "4e", 0.1852, 0.0959, 0.7205], ["O", "4e", 0.3108, 0.0607, 0.5347], ["O", "4e", 0.3478, 0.6296, 0.8043], ["O", "4e", 0.3725, 0.7224, 0.5621], ["O", "4e", 0.4026, 0.571, 0.2633], ["O", "4e", 0.4105, 0.2228, 0.7392]], "relaxed_in": "r²SCAN+U (U = 2.5 eV on Fe)", "starting_structure": "a calculated one from the Materials Project"}, "ground_state": {"method": "r²SCAN+U", "program": "dft", "energy_above_hull_meV_per_atom": 0, "band_gap_eV": 3.06, "magnetic_order": "antiferromagnetic"}, "notes_on_the_results": {"notes": ["Under pressure the structure rearranges, with atoms moving by up to 0.14 Å, so the numbers that follow may be far off, and don't count as results. With 2% less and more volume (steps of 0.02 in ln V), and the shape and atoms relaxed, in the same magnetic order, the pressure changes by +0.61 and −0.65 GPa, which is a bulk modulus of 31.6 GPa. Each 1% of volume changes a by 0.35%, b by 0.47% and c by 0.32%, and the angles too. The r²SCAN+U gap changes by +30 meV when squeezed and by −38 meV when stretched. Those make no single slope. The squeezed side alone gives a dE/d ln V of −1.49 eV and the stretched side −1.91, and neither counts as a result. The least direct gap changes by +29 meV when squeezed and by −38 meV when stretched. Those make no single slope. The squeezed side alone gives a dE/d ln V of −1.45 eV and the stretched side −1.89, and neither counts as a result. The integral of the spin density's size, which is 0.33 μB per atom, changes by 0.00% when squeezed and by 0.00% when stretched, so d ln m/d ln V is 0.00."]}, "run_times": {"this_property": ["r²SCAN+U relaxation in a fixed cell, 9 runs (60 atoms, 54 k-points, spin-polarised): from 99 s (5 steps) to 3.4 min (7 steps) on 16 vCPUs (AMD EPYC), summing to 22 min.", "r²SCAN+U single point with band energies, 3 runs (60 atoms, 54 k-points, spin-polarised): from 83 s to 2.7 min (both of those: bands at 48 k-points) on 16 vCPUs, summing to 6.1 min.", "Together these used 7.6 vCPU-hours."]}}